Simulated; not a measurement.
{"material": "amorphous Si₈₇Ge₁₃ oxide", "nominal_atomic_percent": {"Ge": 4.33, "O": 66.67, "Si": 29.0}, "how_its_cells_were_made": "The learned potential PET-MAD-S 1.6 cooled 6 melts of about 100 atoms (starting temperature 4000 to 4500 K) at 89 to 99 K/ps, with its pressure corrected to DFT's, to 45% of their starting temperature, and then to 300 K in a few ps. VASP, in r²SCAN+rVV10 without spin, then relaxed each glass's atoms and volume at 0 K. Springs kept the hot anions from pairing. So fast a quench leaves more disorder than a real glass has, and the composition may really crystallise or unmix.", "cell": "Number 4 of 6. One cell's values scatter about the glass's.", "atoms_in_the_cell": {"Ge": 4, "O": 66, "Si": 29}, "structure": {"method": "A learned potential's quench, last relaxed in r²SCAN+rVV10 by our DFT code.", "cubic_cell_side_angstrom": 11.432, "positions_angstrom": {"Ge": [[6.71, 8.82, 6.28], [11.35, 9.63, 1.0], [8.19, 10.52, 4.45], [8.99, 11.32, 1.22]], "O": [[8.22, 4.03, 0.44], [0.27, 1.24, 5.58], [2.04, 0.33, 3.94], [6.05, 1.0, 9.64], [2.62, 1.8, 6.77], [3.82, 7.91, 1.86], [8.2, 11.22, 2.83], [7.04, 7.25, 5.61], [8.46, 3.07, 2.86], [5.44, 8.55, 7.43], [4.14, 8.03, 9.55], [1.22, 6.56, 6.1], [4.15, 1.53, 2.69], [3.61, 1.91, 9.21], [1.37, 9.17, 1.83], [8.29, 5.62, 9.18], [6.27, 2.53, 1.46], [11.12, 9.43, 10.72], [1.29, 11.01, 7.26], [9.06, 11.24, 5.85], [3.71, 6.44, 6.53], [9.19, 8.16, 9.6], [2.52, 8.83, 6.4], [5.68, 4.98, 5.81], [5.42, 5.98, 8.31], [10.06, 6.48, 6.31], [2.91, 9.41, 11.33], [9.0, 8.98, 4.32], [11.43, 8.68, 7.08], [4.42, 1.04, 0.17], [11.17, 4.2, 7.06], [10.75, 11.28, 1.24], [6.57, 10.05, 5.01], [8.65, 10.24, 11.27], [3.6, 10.47, 2.23], [3.92, 3.52, 0.94], [2.94, 7.47, 4.24], [0.66, 3.97, 9.61], [8.56, 4.43, 6.89], [11.32, 1.64, 3.05], [1.91, 9.18, 8.93], [5.32, 1.78, 7.25], [7.05, 3.22, 8.64], [9.65, 10.64, 8.72], [7.93, 9.44, 7.35], [7.78, 0.78, 7.75], [9.47, 5.43, 2.28], [9.96, 4.38, 4.66], [4.03, 10.76, 9.5], [3.25, 5.48, 2.55], [5.35, 6.6, 3.67], [11.34, 7.97, 4.48], [6.7, 7.67, 9.74], [9.64, 3.31, 9.0], [0.31, 1.86, 8.11], [11.11, 10.56, 3.97], [10.28, 8.77, 2.1], [3.89, 3.97, 7.51], [7.54, 5.23, 4.02], [0.1, 2.82, 0.55], [1.74, 4.91, 0.38], [8.37, 6.63, 0.14], [1.75, 3.36, 2.48], [10.57, 5.21, 11.35], [1.87, 0.97, 1.45], [8.53, 1.46, 0.69]], "Si": [[8.87, 4.52, 3.48], [1.41, 9.44, 7.42], [11.17, 3.33, 8.44], [8.14, 7.01, 10.0], [7.86, 2.75, 1.38], [3.85, 2.36, 7.66], [8.35, 4.16, 8.48], [2.94, 0.46, 2.6], [4.72, 2.17, 1.3], [2.96, 9.21, 1.47], [4.49, 0.79, 10.01], [0.41, 4.23, 11.18], [9.96, 4.86, 6.21], [0.83, 2.17, 1.84], [9.62, 9.66, 10.05], [1.14, 1.14, 6.93], [4.68, 5.28, 7.05], [6.59, 1.7, 8.29], [0.44, 0.55, 4.14], [5.44, 7.55, 8.73], [2.61, 7.33, 5.8], [9.16, 5.34, 0.7], [6.39, 6.03, 4.78], [3.87, 6.85, 3.08], [10.49, 9.07, 3.69], [3.27, 9.36, 9.78], [8.65, 10.89, 7.42], [11.3, 7.44, 6.02], [2.68, 4.35, 1.58]]}}, "density": {"method": "The volume that VASP's r²SCAN+rVV10 gave after the learned potential's quench.", "known_error": "It was 4% from the measured density (root mean square) in 45 oxide glasses and dense films.", "g_per_cm3": 2.4}, "thermal_conductivity": {"method": "Calculated by the harmonic theory of Allen and Feldman, in r²SCAN+rVV10 without spin, by our plane-wave PAW DFT code. That relaxed the cell's atoms again at its volume, to 0.003 eV/Å, and found its force constants by perturbation theory, at 500 eV and Γ. They were interpolated to 4×4×4 wavevectors, with the long-ranged forces of the Born charges. A mode's diffusivity sums its couplings to the others by the heat flux, and we gave that sum's delta function a Gaussian's standard deviation of 1.5 meV, which is four spacings of the lower half of the modes. The modes have Bose–Einstein statistics, and the structure is frozen at every temperature. Anharmonicity, the long free paths of sound waves, any electrons' heat and a film's interfaces are left out.", "known_error": "It usually reads low, and it failed its check on films. For about 55 bulk oxide glasses at room temperature, it gave a median 0.8 of the measured value, and 0.65 to 1.1 for eight in ten. About a quarter of those were measured as diffusivities, which we multiplied by our own heat capacities. For 19 oxide and nitride films the median was 0.8 too, but that range was 0.5 to 1.6, and it predicted the changes between one laboratory's films no better than assuming none. In–Zn and In–Ga–Zn oxides read 0.45 to 0.75, and no oxide of Hf or Zr could be checked. Other temperatures are nearly unchecked, and the cold values can be much lower still, as Si₃N₄'s was at 100 K.", "at_300_k_w_per_m_k": 0.904, "along_x_y_and_z_at_300_k_w_per_m_k": [0.834, 0.954, 0.924], "by_temperature_w_per_m_k": {"100 K": 0.484, "150 K": 0.652, "200 K": 0.764, "250 K": 0.844, "300 K": 0.904, "400 K": 0.986, "500 K": 1.04, "600 K": 1.07}}, "dielectric_response": {"method": "Perturbation theory in r²SCAN+rVV10 by our DFT code, on a shifted 2×2×2 mesh, with the ions' part from the harmonic modes at Γ. One soft mode can dominate that part in a cell.", "known_error": "These weren't themselves checked against measurements. In 356 oxide cells both constants were a median 2% above those of a method in VASP, whose static constant erred by about 25% against measured oxides. That one was 1.6 to 1.8 times too high for five of nine films with much La or Zr, and only 0.4 to 0.6 of the four highest measured constants, those of Nb₂O₅, SrTa₂O₆, LaLuO₃ and a bismuth borate.", "electronic_dielectric_constant": 2.19, "static_dielectric_constant": 3.88, "mean_born_charges_e": {"Ge": 3.03, "O": -1.6, "Si": 3.22}}, "run_times": ["r²SCAN+rVV10 relaxation, perturbation theory with a field and Allen–Feldman sums in our DFT code (99 atoms): 371 s on 16 vCPUs (AMD EPYC)."]}